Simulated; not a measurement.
{"formula": "CaYPtSi3", "space_group": "Imm2", "property": "orbital make-up of the electronic states", "method": {"name": "r²SCAN, with Löwdin's projections of the states", "program": "our DFT code", "known_error": "In our tests on 61 crystals, our DFT code and VASP agreed within 0.05 eV on a centre and 1 point on a share nine times in ten, but another choice of orbitals often changes a share by 10 to 60% of itself, and typically moves a centre by 0.1 eV, or by 0.3 for an early metal's d and 0.7 for a metal's p."}, "notes": ["Our DFT code projects the states on free atoms' orbitals, made orthogonal by Löwdin's method, and our own script averages over energy, so counts and shares are approximate.", "A shell's centre is the mean energy of the middle 80% of its filled states, over all its element's atoms, and its marks are the means around their 10% and 90% points. Its count includes its share of the bonds, so a formally empty shell has one too.", "Energies are from the Fermi level, and states are counted down to −12 eV, or −17 for Y 4d and Si 3p. A shell may have gaps between its marks, so its centre is a mean and needn't be a level. Weight in a distant band can pull a mark far out, and the centre too.", "Densities of states are of both spins, and are converged to about 5%, except beside narrow peaks and in dips. Those at the Fermi level are averaged over about 0.1 eV, so beside a steep edge they take in its tail.", "The rest of the states lies in shells that aren't named, such as most elements' outer s, or in no orbital, as between the atoms. Most metals' empty p shells aren't projected on, so their neighbours' counts and shares take in part of that weight.", "The empty d shell of Ca is projected on for the shares, and not for the counts.", "The d shells of Ca and Y are wide enough to take in part of the neighbours' states, so their weight in the filled states and at the Fermi level can be too high.", "These states are calculated without spin–orbit coupling, which would split Pt 5d."], "values": {"filled_shells": {"Y 4d": {"electrons_per_atom": 2.2, "centre_eV": -2.64, "lower_mark_eV": -8.1, "upper_mark_eV": -0.3}, "Pt 5d": {"electrons_per_atom": 9.1, "centre_eV": -3.82, "lower_mark_eV": -5.4, "upper_mark_eV": -2.0}, "Si 3p": {"electrons_per_atom": 3.1, "centre_eV": -3.58, "lower_mark_eV": -7.4, "upper_mark_eV": -0.8}}, "states_at_the_fermi_level_per_eV_per_atom": 0.5, "mean_states_per_eV_per_atom_in_ranges_from_the_fermi_level": {"−1.5 to 0 eV": 0.42, "−0.3 to 0 eV": 0.41, "0 to 0.3 eV": 0.53, "0 to 1.5 eV": 0.34}, "shares_at_the_fermi_level_percent": {"Si 3p": 38, "Y 4d": 26, "Ca 3d": 12, "Pt 5d": 8, "the rest": 16}, "states_at_the_fermi_level_per_eV_per_atom_of_its_element": {"Ca 3d": 0.35, "Y 4d": 0.78, "Pt 5d": 0.24, "Si 3p": 0.37}}, "structure": {"cell": {"a": 3.906, "b": 4.197, "c": 14.406}, "sites": [["Ca", "2a", 0, 0, 0], ["Y", "2b", 0, 0.5, 0.2542], ["Pt", "2a", 0, 0, 0.5865], ["Si", "2a", 0, 0, 0.4222], ["Si", "2b", 0, 0.5, 0.6678], ["Si", "2b", 0, 0.5, 0.8296]], "relaxed_in": "r²SCAN", "starting_structure": "a calculated one, made by putting other elements into a structure from the Materials Project or the Crystallography Open Database and relaxing it with the learned potential PET-OMat"}, "ground_state": {"method": "r²SCAN", "program": "our DFT code", "energy_above_hull_meV_per_atom": 80, "magnetic_order": "none"}, "notes_on_the_results": {"notes": ["Within 1.5 eV of the Fermi level the density of states, per eV and atom and averaged over about 0.1 eV, is highest (0.57) at +0.10 eV. Within 1.5 eV of the Fermi level it is lowest (0.23) at +0.60 eV."]}, "run_times": {"this_property": ["Our DFT code, r²SCAN single point with density of states, 2 runs (6 atoms, 10×10×10 k-mesh, 17×17×17 k-mesh for the density of states): 32 to 38 s each on 16 vCPUs (AMD EPYC).", "Of these, the runs added for the analysis of the shells (methods run: r²SCAN) used 8.5 vCPU-minutes.", "Of these, the runs added for the analysis of the Fermi level (methods run: r²SCAN) used 10 vCPU-minutes.", "A calculation may also rest on runs that weren't added for it."]}}